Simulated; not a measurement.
{"formula": "CeIr5", "space_group": "P6/mmm", "property": "plasma frequency and Fermi velocity", "method": {"name": "r²SCAN", "program": "The DFT code and BoltzTraP2 26.3.1", "known_error": "In our tests on 28 metals, its plasma frequencies missed the measured ones by 13% in the median and were mostly too high, most of all in the magnets Fe and FeSn, at 1.7 and 2.6 times the measured."}, "notes": ["BoltzTraP2 interpolated the bands from 1040 irreducible k-points. The sums over the Fermi surface are at 300 K, without spin–orbit coupling. The plasma frequency is Drude's, unscreened. All electrons are taken to have one mean free path λ, which isn't calculated. Correlations that make electrons heavier are left out.", "These are the figures of the magnetic order that is given, and can change much with that order.", "Where Ce's 4f states lie at the Fermi level, their correlation can make the real velocity and plasma frequency far lower.", "The remaining notes are on the crystal's structure and ground state.", "r²SCAN leaves the 4f electron of trivalent Ce at the Fermi level, which can make an insulator a metal. A partly filled 4f shell has several states in r²SCAN, and a calculation can end in one that is up to 0.1 eV per atom above the lowest."], "caution": "The crystal's structure or ground state is in some doubt; see the notes after the results.", "structure": {"cell": {"a": 5.264, "c": 4.335}, "sites": [["Ce", "1a", 0, 0, 0], ["Ir", "2c", "1/3", "2/3", 0], ["Ir", "3g", 0.5, 0, 0.5]], "relaxed_in": "r²SCAN", "starting_structure": "a measured one from the Crystallography Open Database"}, "values": {"plasma_frequency_eV": 4.56, "rms_fermi_velocity_1e5_m_per_s": 3.56, "resistivity_times_mean_free_path_1e-16_ohm_m2": 9.41, "lowest_plasma_frequency_eV": 4.05, "highest_plasma_frequency_eV": 5.44, "resistivity_times_mean_free_path_along_best_axis_1e-16_ohm_m2": 7.01, "resistivity_times_mean_free_path_along_worst_axis_1e-16_ohm_m2": 11.4, "spin_polarisation_of_current_percent": -7}, "ground_state": {"method": "r²SCAN", "program": "dft", "energy_above_hull_meV_per_atom": 59, "magnetic_order": "ferromagnetic", "kind_of_order_is_decided_in_this_method": false}, "notes_on_the_results": {"notes": ["The plasma frequency is 4.05 eV in the ab plane and 5.44 along c, with a root mean square of 4.56.", "The resistivity times λ is 11.4 × 10⁻¹⁶ Ω m² in the ab plane and 7.01 along c, with a harmonic mean of 9.41.", "The mean plasma frequency is 3.11 eV for the majority spin and 3.34 eV for the minority spin, which add in squares. In these sums the two spins have 0.60 and 0.49 states per eV and atom, with root-mean-square velocities of 3.28 and 3.87 × 10⁵ m/s. With one relaxation time, the current's spin polarisation is 7%, in favour of the minority spin.", "The remaining notes are on the crystal's structure and ground state.", "The magnetic order is undecided, since the lowest states are too close to rank with confidence. DFT often gives a metal weak moments that the real one lacks, so this one's may not be real."]}, "run_times": {"this_property": ["r²SCAN single point with band energies (6 atoms, 1,200 k-points, bands at 72 k-points, spin-polarised): 2.0 min on 4 vCPUs (AMD EPYC).", "r²SCAN single point with band energies, 7 runs (6 atoms, 1,200 k-points, spin-polarised): from 34 s (bands at 320 k-points) to 49 s (bands at 520 k-points) on 16 vCPUs (AMD EPYC), summing to 4.8 min.", "BoltzTraP2, band interpolation and Boltzmann transport, 4 runs (6 atoms, 12 bands): from 5 s (72 irreducible k-points) to 14 s (1,040 irreducible k-points) on 4 vCPUs (Intel Xeon), summing to 34 s.", "Together these used 86 vCPU-minutes."]}}